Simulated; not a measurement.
{"formula": "AgAu6Al2", "space_group": "C2/m", "property": "Bader charges", "method": {"name": "r²SCAN, with Bader's analysis of the density", "program": "our DFT code", "known_error": "In our tests on over 100 crystals, our DFT code's and VASP's mean charges of an element differed by 0.01 e in the median, and by about 0.3 e at most, in perchlorates, where our DFT code's match a calculation with all the electrons."}, "notes": ["Sites are numbered by element in the order of the structure's list, and are given only where an element's atoms differ by 0.05 e or more.", "A Bader charge is not an oxidation state: in a salt it's usually smaller, and in an alloy it also counts how the atoms share the space.", "Our own script averages the atoms' charges, and gives any maximum of the density on a bond between two like atoms of a non-metal or metalloid to those atoms.", "Electrons between the atoms, as in an electride, count as an atom's unless the density has a maximum there.", "The values leave out spin–orbit coupling."], "values": {"mean_charges_e": {"Ag": 0.24, "Au": -0.72, "Al": 2.03}, "charges_of_unlike_sites_e": {"Au1": -0.47, "Au2": -0.62, "Au3": -1.06}, "mean_basin_volumes_Å3": {"Ag": 17.6, "Au": 23.3, "Al": 6.3}}, "structure": {"cell": {"a": 12.222, "b": 4.158, "c": 8.074, "beta": 123.96}, "sites": [["Ag", "2a", 0, 0, 0], ["Au", "4i", 0.0705, 0, 0.4099], ["Au", "4i", 0.2643, 0, 0.3408], ["Au", "4i", 0.4143, 0, 0.1456], ["Al", "4i", 0.1963, 0, 0.8108]], "relaxed_in": "r²SCAN", "starting_structure": "a calculated one from the Alexandria database"}, "ground_state": {"method": "r²SCAN", "program": "our DFT code", "energy_above_hull_meV_per_atom": 85, "magnetic_order": "none"}, "run_times": {"this_property": ["Our DFT code, r²SCAN single point with Bader charges (9 atoms, 540 k-points): 21 s on 16 vCPUs (Intel Xeon)."]}}